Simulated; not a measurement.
{"formula": "Li4NdHo3Se8", "space_group": "R-3m", "property": "band gap", "method": {"name": "HSE06, without phonons or spin–orbit coupling", "program": "our DFT code", "known_error": "In our tests on six semiconductors with 4f electrons in the core, HSE06's gap was narrower than the measured one, mostly an edge of absorption, by 0.35 eV on average and by up to 0.6."}, "notes": ["Whether the gap is direct is left open, since the calculated cell is nearly 4 copies of a smaller one, whose bands it folds together.", "Real 4f levels can lie within the gap, and absorb light below it.", "The remaining notes are on the crystal's structure and ground state.", "Nd and Ho are calculated as trivalent, with their 4f electrons held in the core, so those moments and levels are left out. Their PAW files are pslibrary's, regenerated with an added f projector that was set by agreement with VASP."], "structure": {"cell": {"a": 8.156, "c": 19.488}, "sites": [["Li", "3a", 0, 0, 0], ["Li", "9e", 0.5, 0, 0], ["Nd", "3b", 0, 0, 0.5], ["Ho", "9d", 0.5, 0, 0.5], ["Se", "6c", 0, 0, 0.2496], ["Se", "18h", 0.1623, 0.8377, 0.0823]], "relaxed_in": "r²SCAN", "starting_structure": "a calculated one from the Alexandria database"}, "values": {"band_gap_eV": 2.3, "gap_type": null, "least_direct_gap_eV": null}, "ground_state": {"method": "r²SCAN", "program": "our DFT code", "energy_above_hull_meV_per_atom": 5, "band_gap_eV": 1.91, "magnetic_order_without_4f_moments": "none"}, "run_times": {"this_property": ["Our DFT code, HSE06 single point with band energies (16 atoms, 3×3×3 k-mesh, bands at 2 k-points): 1.9 min on 16 vCPUs (Intel Xeon)."]}}